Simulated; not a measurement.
{"formula": "Ag4SnTe5", "space_group": "I4/m", "property": "electric field gradients and quadrupole couplings", "method": {"name": "r²SCAN+rVV10", "program": "dft", "known_error": "In our tests on 74 crystals, 83 quadrupole couplings of various elements lay typically 10% from the measured ones, and within 25% four times in five, though small ones can be far off."}, "notes": ["The gradients are for atoms at rest. Vzz is the tensor's principal value of largest size. A site's number counts its element's sites in the structure's order.", "Spin–orbit coupling is left out, which can move the gradients at and beside Sn and Te. In our tests it moved some heavy elements' by next to nothing, and Bi's in Bi₂Se₃ by over half."], "caution": "Some of these results are doubtful; see the notes after them.", "values": {"sites": {"Ag": {"Vzz_1e21_V_per_m2": 0.71, "asymmetry": 0.7, "Vzz_axis": "at right angles to c"}, "Sn": {"Vzz_1e21_V_per_m2": 3.67, "asymmetry": 0.0}, "Te1": {"Vzz_1e21_V_per_m2": 10.9, "asymmetry": 0.0}, "Te2": {"Vzz_1e21_V_per_m2": 6.15, "asymmetry": 0.04}}}, "structure": {"cell": {"a": 9.3, "c": 5.868}, "sites": [["Ag", "8h", 0.2046, 0.3926, 0], ["Sn", "2a", 0, 0, 0], ["Te", "2b", 0, 0, 0.5], ["Te", "8h", 0.0953, 0.693, 0]], "relaxed_in": "r²SCAN+rVV10", "starting_structure": "a calculated one from the Alexandria database"}, "ground_state": {"method": "r²SCAN+rVV10", "program": "dft", "energy_above_hull_meV_per_atom": 37, "magnetic_order": "none"}, "notes_on_the_results": {"notes": ["At Ag, a coarser mesh of k-points changes the gradient by 18%.", "By Löwdin's projections, Ag's d orbitals hold 9.82 electrons, and dxy + dx²−y² − (dxz + dyz)/2 − dz² is −0.01, with z along the axis of Vzz. These counts move charge from anions to cations, so they compare only between sites with like neighbours, and to about 0.03 electron. A positive imbalance makes Vzz more positive, but uneven p orbitals, which aren't counted, often outweigh it.", "At Sn, Te1 and Te2, a coarser mesh of k-points may change the gradient by up to a quarter, or by 0.04 × 10²¹ V/m² where it is small."]}, "run_times": {"this_property": ["r²SCAN+rVV10 single point with electric field gradients, 2 runs (10 atoms): 18 s (768 k-points) and 35 s (2,048 k-points) on 16 vCPUs (AMD EPYC).", "r²SCAN+rVV10 single point (10 atoms, 360 k-points): 14 s on 16 vCPUs (AMD EPYC).", "Together these used 18 vCPU-minutes."]}}